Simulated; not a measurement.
{"formula": "SrPdAs", "space_group": "P-6m2", "property": "relaxed structure and formation energy", "method": {"name": "r²SCAN", "program": "dft", "known_error": "On compounds other than oxides and halides in our tests, it missed measured formation enthalpies by 0.06 eV per atom and volumes by 1.6% on average. Its competing phases and elements may have used any of our builds. Put on one zero, their energies agreed within 0.13 meV per atom in nine of ten, but about one magnetic run in fifty ended in another state."}, "notes": ["A learned potential took the relaxation's first steps, and DFT finished it. No distortion of lower symmetry was looked for, except any that an order of spins or orbitals brings, so the crystal may be unstable against one.", "The hull is built from a list of measured and predicted phases of these elements, in the same method. Most of those were relaxed by a learned potential and then loosely by DFT, which in a few left the potential's cell as it was.", "In our tests the cohesive energies of 22 transition metals missed by 0.4 eV per atom on average, and a compound carries its elements' errors in proportion.", "The states at the Fermi level are averaged over about 0.1 eV.", "A label such as Sr1 counts that element's sites, in the structure's order.", "The formation energy is relative to fcc Sr (ferromagnetic in r²SCAN, unlike the real metal; the moments lower that metal by about 8 meV per Sr atom), fcc Pd (ferromagnetic in r²SCAN, unlike the real metal; the moments lower that metal by about 10 meV per Pd atom) and black As (not its usual form)."], "values": {"formation_energy_eV_per_atom": -1.079, "energy_above_hull_meV_per_atom": 0, "cohesive_energy_eV_per_atom": 4.0, "band_gap_eV": 0.0, "states_at_fermi_level_per_eV_per_atom": 0.52, "unenhanced_sommerfeld_coefficient_mJ_per_K2_per_mol_of_atoms": 1.23, "density_g_per_cm3": 6.28, "volume_Å3_per_atom": 23.69, "magnetic_order": "none", "dimensions_of_bonding": 3, "is_polar": false, "nearest_neighbours_Å": {"Pd–As": 2.48, "Sr–Pd": 3.33}, "neighbours": {"Sr1": "6 Pd at 3.33 Å and 6 As at 3.33 Å [SrAs₆ trigonal prism]", "Sr2": "6 Pd (3 at 3.33 and 3 at 3.34 Å) and 6 As (3 at 3.33 and 3 at 3.34 Å) [SrAs₆ octahedron, angles 80 to 100°]", "Pd1": "3 As at 2.48 Å and 6 Sr at 3.33 Å [PdAs₃ trigonal plane]", "Pd2": "3 As at 2.48 Å and 6 Sr (3 at 3.33 and 3 at 3.34 Å) [PdAs₃ trigonal plane]", "As1": "3 Pd at 2.48 Å and 6 Sr at 3.33 Å", "As2": "3 Pd at 2.48 Å and 6 Sr (3 at 3.33 and 3 at 3.34 Å)"}, "lowest_mixture_of_other_formulas": [{"formula": "Sr4Pd5As5", "space_group": "Cmcm", "share_of_atoms": 0.622, "formation_energy_eV_per_atom": -1.011, "structure_is_by_analogy": true}, {"formula": "Sr3PdAs2", "space_group": "Pnma", "share_of_atoms": 0.267, "formation_energy_eV_per_atom": -1.19, "structure_is_from": "Alexandria"}, {"formula": "SrPd3As", "space_group": "I4_1md", "share_of_atoms": 0.111, "formation_energy_eV_per_atom": -0.761, "structure_is_by_analogy": true}], "energy_above_that_mixture_meV_per_atom": -48}, "structure": {"cell": {"a": 4.287, "c": 13.393}, "sites": [["Sr", "1a", 0, 0, 0], ["Sr", "2g", 0, 0, 0.3338], ["Pd", "1d", "1/3", "2/3", 0.5], ["Pd", "2i", "2/3", "1/3", 0.1662], ["As", "1f", "2/3", "1/3", 0.5], ["As", "2h", "1/3", "2/3", 0.1668]], "relaxed_in": "r²SCAN", "before_relaxation": {"source": "a calculated one from the Alexandria database", "space_group": "P-6m2", "cell": {"a": 4.31, "c": 13.576}, "sites": [["Sr", "1a", 0, 0, 0], ["Sr", "2g", 0, 0, 0.3338], ["Pd", "1d", "1/3", "2/3", 0.5], ["Pd", "2i", "2/3", "1/3", 0.1658], ["As", "1f", "2/3", "1/3", 0.5], ["As", "2h", "1/3", "2/3", 0.1676]]}}, "notes_on_the_results": {"notes": ["Through its 6 As, each Sr shares faces with 2 Sr, edges with 6 Sr and 6 Pd, and corners with 12 Sr (Sr–As–Sr 136°) and 6 Pd. Through its 3 As, each Pd shares edges with 6 Sr, and corners with 6 Sr and 6 Pd (Pd–As–Pd 120°).", "Another structure of this formula, one from OQMD in space group I4_1md, lies 3 meV per atom below the crystal, which counts as a tie, and has nearly the same volume.", "Another structure of this formula, one from the Materials Project in space group P6_3/mmc, is level with the crystal, and has nearly the same volume.", "No lower state came from starting with parallel spins."]}, "run_times": {"relaxation_and_ground_state": ["The learned potential PET-MAD, first guess at the structure, which DFT may not use (9 atoms): 11 s on 4 vCPUs (Intel Xeon).", "r²SCAN single point, 5 runs (9 atoms): from 9 s (192 k-points, light settings) to 26 s (576 k-points) on 4 vCPUs, summing to 85 s.", "r²SCAN relaxation (9 atoms, 243 k-points, 3 steps): 32 s on 4 vCPUs (Intel Xeon).", "r²SCAN relaxation (9 atoms, 576 k-points, 4 steps): 14 s on 16 vCPUs (AMD EPYC).", "r²SCAN single point with band energies (9 atoms, 243 k-points, bands at 101 k-points): 13 s on 16 vCPUs (Intel Xeon).", "Together these used 16 vCPU-minutes."]}}